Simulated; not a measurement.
{"formula": "La3YCo2", "space_group": "C2/m", "property": "electric field gradients and quadrupole couplings", "method": {"name": "r²SCAN", "program": "dft", "known_error": "These runs use the DFT code's usual PAW data, as the ground state did."}, "notes": ["The gradients are for atoms at rest. Vzz is the tensor's principal value of largest size. A coupling is the size of eQVzz/h, for the isotope's tabulated quadrupole moment Q (Stone, IAEA, INDC(NDS)-0833, 2021). A site's number counts its element's sites in the structure's order.", "At La1, La2, La3 and Y, a coarser mesh of k-points may change the gradient by up to a quarter, or by 0.04 × 10²¹ V/m² where it is small.", "The gradients are those of the magnetic state, whose order, uneven filling of the orbitals or slight distortion can give a site a gradient or an asymmetry that the structure's symmetry forbids. Where it makes a site's atoms differ, the largest is given. An NQR line leaves out the hyperfine field of that order, which would split it.", "The remaining notes are on the crystal's structure and ground state.", "r²SCAN puts the magnetic metals Cr, Fe and Co too low in energy beside many of their compounds, so one that has been made can seem unstable, most of all where that element is among its competing phases."], "caution": "The crystal's structure or ground state is in some doubt; see the notes after the results.", "values": {"sites": {"La1": {"Vzz_1e21_V_per_m2": 5.67, "asymmetry": 0.39, "isotope": "139La", "quadrupole_coupling_size_MHz": 28.3, "highest_NQR_line_MHz": 5.96}, "La2": {"Vzz_1e21_V_per_m2": -10.8, "asymmetry": 0.78, "isotope": "139La", "quadrupole_coupling_size_MHz": 53.7, "highest_NQR_line_MHz": 10.8}, "La3": {"Vzz_1e21_V_per_m2": 10.6, "asymmetry": 0.01, "isotope": "139La", "quadrupole_coupling_size_MHz": 52.8, "highest_NQR_line_MHz": 11.3}, "Y": {"Vzz_1e21_V_per_m2": 5.31, "asymmetry": 0.25}, "Co1": {"Vzz_1e21_V_per_m2": 6.97, "asymmetry": 0.31, "Vzz_axis": "towards a neighbouring La", "isotope": "59Co", "quadrupole_coupling_size_MHz": 70.8, "highest_NQR_line_MHz": 15.0}, "Co2": {"Vzz_1e21_V_per_m2": -5.73, "asymmetry": 0.5, "Vzz_axis": "along a", "isotope": "59Co", "quadrupole_coupling_size_MHz": 58.2, "highest_NQR_line_MHz": 12.1}}}, "structure": {"cell": {"a": 16.911, "b": 4.034, "c": 12.114, "beta": 123.64}, "sites": [["La", "4i", 0.0483, 0, 0.2017], ["La", "4i", 0.1888, 0, 0.5601], ["La", "4i", 0.3035, 0, 0.9343], ["Y", "4i", 0.4319, 0, 0.3193], ["Co", "4i", 0.1353, 0, 0.8631], ["Co", "4i", 0.3819, 0, 0.6095]], "relaxed_in": "r²SCAN", "starting_structure": "a calculated one from the Alexandria database"}, "ground_state": {"method": "r²SCAN", "program": "dft", "energy_above_hull_meV_per_atom": 123, "magnetic_order": "ferromagnetic", "kind_of_order_is_decided_in_this_method": false}, "notes_on_the_results": {"notes": ["By Löwdin's projections in the DFT code, Co1's d orbitals hold 8.04 electrons, and dxy + dx²−y² − (dxz + dyz)/2 − dz² is +0.04, with z along the axis of Vzz; Co2's d orbitals hold 8.03 electrons, and dxy + dx²−y² − (dxz + dyz)/2 − dz² is −0.01, with z along the axis of Vzz. These counts move charge from anions to cations, so they compare only between sites with like neighbours, and to about 0.03 electron. A positive imbalance makes Vzz more positive, but uneven p orbitals, which aren't counted, often outweigh it.", "The remaining notes are on the crystal's structure and ground state.", "The magnetic order is undecided, since the lowest states are too close to rank with confidence. DFT often gives a metal weak moments that the real one lacks, so this one's may not be real."]}, "run_times": {"this_property": ["r²SCAN single point with electric field gradients (12 atoms, 540 k-points, spin-polarised): 7.3 min on 16 vCPUs (Intel Xeon).", "r²SCAN single point with electric field gradients on a coarser k-mesh as a check (12 atoms, 288 k-points, spin-polarised): 2.7 min on 16 vCPUs (Intel Xeon).", "r²SCAN single point, 2 runs (12 atoms, 288 k-points, spin-polarised): 1.9 to 4.9 min each on 16 vCPUs (AMD EPYC).", "Together these used 4.5 vCPU-hours."]}}